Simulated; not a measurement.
{"material": "RuO₂ on AlN(10-10)", "family": "contacts to nitride semiconductors", "design": {"semiconductor": "AlN", "face": "(10-10)", "contact": "RuO2"}, "name": "RuO₂ on AlN(10-10)", "semiconductor": "AlN", "semiconductor_face": "(10-10)", "contact": "RuO2", "contact_structure": "rutile type", "contact_space_group": "P4_2/mnm", "spin": "none, so any magnetic order is left out", "terminating_element": null, "segregated_element": null, "method": "Periodic cells of alternating semiconductor and contact, each with two interfaces and its own orientation of the contact, which takes the strain. The learned potential PET-MAD chose each cell's endings and arrangement. Our DFT code then relaxed all but the semiconductor's middle in r²SCAN (PAW, 480 eV). A barrier joins r²SCAN's Fermi level to the bulk's HSE06 band edges through the electrostatic potential in that middle, with spin–orbit coupling in the valence edge. It and the interface energy are means of the cell's two interfaces. The interface energy is against the bulk semiconductor and the strained contact, whose strain energy is the learned potential's, at the chemical potentials given, which are in the middle of any range that is left free, and against the pure element for any added atoms. That with no reservoir has each cell at the potentials that favour it least, of those that the two crystals allow. A relaxation has settled once its forces are under 0.12 eV/Å and the next step promises under 0.03 eV, or once they are under 0.35 eV/Å and two steps have gained under 0.03 eV.", "check_against_measurements": {"summary": "This method failed its comparison with measurements on such contacts. Against published electron barriers of 13 contacts on GaN and AlN, it was 1.16 eV off (root mean square), though studies of n-type and p-type layers differ by more than that among themselves. Within one study, the difference between two contacts was 1.00 eV off, which is worse than the 0.42 eV of predicting none. AlGaN₂, BN, most compounds and interface energies are unchecked. That comparison came before the search was made to favour stoichiometric faces, and a rerun of most of its cases was still worse than predicting none. The calculated gaps of GaN and AlN are 3.15 and 5.61 eV, against a measured 3.43 (Liu et al., MRS Proceedings) and 6.02 (Physical Review B 82, 075208, 2010). So these values are this method's, and aren't known to be a real contact's.", "properties": {}}, "notes": ["every interface is clean and at 0 K; the search lets the outer 3 to 4 Å of each crystal mix, which for a reactive metal can take up most or all of the contact, as that may be only 11 Å thick", "the search is short and can miss the lowest arrangement, and the barriers have no image lowering or band bending", "the k-mesh is shifted to leave out the zone's centre, so states at a band's very edge aren't sampled; a negative barrier means that the Fermi level lies in the band, and its size is rough", "VASP supplied the band edges' small steps from the k-mesh to the true extrema, and the spin–orbit shift", "in choosing the cells, any more or less N than a stoichiometric face has was priced at whichever end of the semiconductor's range of chemical potentials favours it least"], "caution": "Some of these results are doubtful; see the notes after them.", "electron_barrier_eV": 3.04, "hole_barrier_eV": 2.57, "hse06_band_gap_eV": 5.61, "interface_energy_J_per_m2": -1.52, "interface_energy_with_no_reservoir_J_per_m2": 0.34, "values_are": "means over the cells", "cells_without_a_result": 0, "barrier_standard_error_eV": 0.4, "barrier_standard_error_is": "from the difference between a cell's two interfaces", "chemical_potentials_against_the_elements_eV": {"Al": -1.63, "N": -1.63, "Ru": -1.77, "O": -0.89}, "cells": [{"contact_face": "(210)", "contact_strains_percent": [-0.0, -0.7], "area_angstrom2": 61.8, "formula": "Al67N62O57Ru25", "electron_barrier_eV": 3.04, "hole_barrier_eV": 2.57, "interface_energy_J_per_m2": -1.52, "rough_electron_barriers_at_the_semiconductors_upper_and_lower_faces_from_the_field_in_its_middle_eV": [2.64, 3.43], "depth_of_the_deepest_atom_whose_bonding_differs_from_the_bulks_angstrom": 3.7, "k_mesh": [4, 4, 1], "largest_force_eV_per_angstrom": 0.113, "relaxation_settled": true, "thickest_mixed_layer_angstrom": 1.0, "contact_atoms": 82, "contact_atoms_over_3.6_angstrom_from_the_semiconductors": 47, "structure_from_the_learned_potential": {"lattice_angstrom": [[6.212, 0.0, 0.0], [0.0, 9.947, 0.0], [0.802, 2.979, 36.061]], "species": ["O", "O", "O", "O", "O", "Ru", "O", "Ru", "O", "O", "Ru", "Ru", "Ru", "Ru", "O", "O", "O", "O", "O", "O", "Al", "Al", "Al", "Al", "N", "O", "O", "O", "N", "N", "N", "N", "Al", "Al", "Al", "Al", "Al", "Al", "Al", "Al", "N", "N", "N", "N", "N", "N", "N", "N", "Al", "Al", "Al", "Al", "Al", "N", "Al", "N", "Al", "N", "Al", "N", "Al", "N", "Al", "N", "Al", "N", "Al", "N", "Al", "N", "Al", "N", "Al", "N", "Al", "N", "Al", "N", "Al", "N", "Al", "N", "Al", "N", "Al", "N", "Al", "N", "Al", "N", "Al", "N", "Al", "N", "Al", "N", "Al", "N", "Al", "N", "Al", "N", "Al", "N", "Al", "N", "Al", "N", "Al", "N", "Al", "N", "Al", "N", "Al", "N", "Al", "N", "Al", "N", "Al", "N", "Al", "N", "Al", "N", "Al", "N", "Al", "N", "Al", "N", "Al", "Al", "N", "N", "Al", "Al", "N", "N", "Al", "N", "Al", "N", "N", "N", "Al", "Al", "N", "O", "O", "Al", "Al", "O", "Al", "O", "Ru", "O", "O", "O", "O", "Ru", "Ru", "O", "O", "O", "O", "Ru", "Ru", "O", "O", "O", "O", "Ru", "Ru", "O", "O", "O", "O", "Ru", "Ru", "O", "O", "O", "O", "Ru", "Ru", "O", "O", "O", "O", "Ru", "Ru", "O", "O", "O", "O", "Ru", "Ru", "O", "O", "O", "O", "Ru", "Ru", "O", "O", "O", "O", "Ru", "Ru"], "cartesian_positions_angstrom": [[4.673, 9.847, -15.284], [1.525, 9.844, -15.281], [6.211, 4.322, -15.319], [3.102, 4.416, -15.363], [6.208, 7.146, -15.164], [6.204, 1.211, -14.929], [3.102, 7.606, -15.008], [3.099, 1.093, -14.852], [1.576, 2.352, -14.429], [4.621, 2.352, -14.432], [1.584, 4.257, -14.172], [4.622, 4.26, -14.176], [6.206, 8.724, -14.084], [3.102, 7.91, -13.129], [3.099, 9.921, -13.018], [6.203, 0.388, -12.944], [3.102, 5.238, -13.024], [6.208, 4.712, -12.982], [1.266, 7.816, -13.021], [4.937, 7.816, -13.016], [3.104, 0.195, -11.252], [3.104, 4.85, -11.27], [6.21, 9.994, -11.216], [6.21, 4.887, -11.227], [3.104, 3.036, -11.104], [3.104, 8.186, -10.966], [-0.002, 3.113, -10.858], [-0.002, 8.222, -10.8], [1.546, 5.602, -10.41], [4.666, 0.608, -10.335], [4.661, 5.602, -10.41], [1.54, 0.608, -10.334], [4.62, 2.496, -10.268], [1.589, 2.496, -10.267], [4.673, 7.476, -10.276], [1.535, 7.476, -10.275], [1.554, 4.982, -8.547], [4.656, 9.953, -8.521], [1.553, 9.953, -8.52], [4.655, 4.982, -8.547], [4.659, 3.093, -8.478], [1.551, 3.093, -8.478], [4.641, 8.051, -8.499], [1.568, 8.051, -8.498], [6.21, 0.595, -7.633], [-0.002, 5.579, -7.654], [3.104, 5.572, -7.648], [3.104, 0.602, -7.632], [-0.001, 2.503, -7.608], [3.105, 2.508, -7.605], [6.211, 7.475, -7.615], [3.105, 7.466, -7.599], [3.106, 0.015, -5.829], [3.106, 8.062, -5.82], [3.106, 4.985, -5.833], [3.106, 3.089, -5.818], [6.212, 0.014, -5.829], [6.212, 8.061, -5.829], [6.212, 4.988, -5.838], [6.212, 3.09, -5.82], [1.553, 7.475, -4.931], [1.553, 5.576, -4.931], [1.553, 2.501, -4.931], [1.553, 0.602, -4.931], [4.659, 7.475, -4.931], [4.659, 5.576, -4.931], [4.659, 2.501, -4.931], [4.659, 0.602, -4.931], [4.659, 0.014, -3.138], [4.659, 8.062, -3.138], [4.659, 4.988, -3.138], [4.659, 3.089, -3.138], [1.553, 0.014, -3.138], [1.553, 8.062, -3.138], [1.553, 4.988, -3.138], [1.553, 3.089, -3.138], [3.106, 7.475, -2.242], [3.106, 5.576, -2.242], [3.106, 2.501, -2.242], [3.106, 0.602, -2.242], [6.212, 7.475, -2.242], [6.212, 5.576, -2.242], [6.212, 2.501, -2.242], [6.212, 0.602, -2.242], [6.212, 0.014, -0.448], [6.212, 8.062, -0.448], [6.212, 4.988, -0.448], [6.212, 3.089, -0.448], [3.106, 0.014, -0.448], [3.106, 8.062, -0.448], [3.106, 4.988, -0.448], [3.106, 3.089, -0.448], [4.659, 7.475, 0.448], [4.659, 5.576, 0.448], [4.659, 2.501, 0.448], [4.659, 0.602, 0.448], [1.553, 7.475, 0.448], [1.553, 5.576, 0.448], [1.553, 2.501, 0.448], [1.553, 0.602, 0.448], [1.553, 0.014, 2.242], [1.553, 8.062, 2.242], [1.553, 4.988, 2.242], [1.553, 3.089, 2.242], [4.659, 0.014, 2.242], [4.659, 8.062, 2.242], [4.659, 4.988, 2.242], [4.659, 3.089, 2.242], [6.212, 7.475, 3.138], [6.212, 5.576, 3.138], [6.212, 2.501, 3.138], [6.212, 0.602, 3.138], [3.106, 7.475, 3.138], [3.106, 5.576, 3.138], [3.106, 2.501, 3.138], [3.106, 0.602, 3.138], [3.106, 0.014, 4.931], [3.106, 8.062, 4.931], [3.106, 4.988, 4.931], [3.106, 3.089, 4.931], [6.212, 0.014, 4.931], [6.212, 8.062, 4.931], [6.212, 4.988, 4.931], [6.212, 3.089, 4.931], [1.567, 7.505, 5.877], [1.571, 5.605, 5.805], [1.547, 2.467, 5.777], [1.539, 0.573, 5.863], [4.676, 7.514, 5.877], [4.656, 5.609, 5.791], [4.645, 2.466, 5.783], [4.65, 0.578, 5.856], [1.481, 4.982, 7.532], [4.817, 4.976, 7.494], [1.52, 3.128, 7.531], [4.573, 3.12, 7.552], [4.641, 9.959, 7.681], [1.474, 9.938, 7.69], [4.775, 8.055, 7.762], [1.634, 8.034, 7.775], [6.155, 2.635, 8.386], [3.145, 5.597, 8.437], [3.012, 2.478, 8.367], [3.032, 0.596, 8.527], [6.136, 0.743, 8.528], [0.035, 5.486, 8.442], [3.244, 7.625, 8.73], [0.144, 7.299, 8.745], [3.631, 4.955, 9.384], [2.558, 2.666, 10.126], [5.883, 2.871, 10.193], [2.725, 0.891, 10.37], [5.859, 0.997, 10.363], [3.692, 7.484, 10.446], [0.691, 4.071, 11.205], [0.624, 7.442, 10.492], [3.91, 4.073, 10.85], [1.155, 0.493, 11.038], [4.297, 0.601, 11.041], [2.169, 5.054, 11.287], [5.48, 5.14, 11.378], [2.264, 6.988, 11.841], [5.4, 7.023, 11.873], [2.414, 8.76, 12.538], [5.526, 8.788, 12.552], [3.92, 3.304, 12.62], [0.81, 3.222, 12.722], [3.995, -0.047, 12.998], [0.895, -0.053, 13.005], [3.839, 6.577, 13.002], [0.743, 6.596, 13.036], [2.433, 1.117, 13.344], [5.529, 1.107, 13.364], [5.461, 2.948, 13.936], [2.38, 2.958, 13.92], [5.435, 4.789, 14.51], [2.335, 4.792, 14.505], [3.912, 9.312, 14.794], [0.811, 9.321, 14.803], [3.877, 5.955, 14.898], [0.77, 5.949, 14.919], [3.915, 2.6, 15.094], [0.818, 2.605, 15.08], [5.437, 7.104, 15.3], [2.33, 7.103, 15.303], [5.463, 8.94, 15.931], [2.35, 8.939, 15.934], [5.464, 0.84, 16.552], [2.356, 0.837, 16.556], [3.899, 5.342, 16.804], [0.793, 5.332, 16.809], [3.909, 2.006, 16.935], [0.805, 2.017, 16.92], [3.908, 8.551, 17.051], [0.8, 8.554, 17.08], [5.459, 3.152, 17.348], [2.358, 3.152, 17.351], [5.446, 4.966, 18.016], [2.358, 4.967, 18.016], [5.46, 6.817, 18.548], [2.352, 6.818, 18.546], [3.905, 1.476, 18.798], [0.799, 1.465, 18.774], [3.907, 7.985, 18.868], [0.801, 7.97, 18.91], [3.902, 4.633, 19.288], [0.797, 4.654, 19.245], [5.44, 9.15, 19.211], [2.372, 9.151, 19.208], [5.475, 1.012, 19.907], [2.334, 1.01, 19.906]]}, "structure_relaxed_in_r2scan": {"lattice_angstrom": [[6.212, 0.0, 0.0], [0.0, 9.947, 0.0], [0.81, 2.991, 36.026]], "species": ["O", "O", "O", "O", "O", "Ru", "O", "Ru", "O", "O", "Ru", "Ru", "Ru", "Ru", "O", "O", "O", "O", "O", "O", "Al", "Al", "Al", "Al", "N", "O", "O", "O", "N", "N", "N", "N", "Al", "Al", "Al", "Al", "Al", "Al", "Al", "Al", "N", "N", "N", "N", "N", "N", "N", "N", "Al", "Al", "Al", "Al", "Al", "N", "Al", "N", "Al", "N", "Al", "N", "Al", "N", "Al", "N", "Al", "N", "Al", "N", "Al", "N", "Al", "N", "Al", "N", "Al", "N", "Al", "N", "Al", "N", "Al", "N", "Al", "N", "Al", "N", "Al", "N", "Al", "N", "Al", "N", "Al", "N", "Al", "N", "Al", "N", "Al", "N", "Al", "N", "Al", "N", "Al", "N", "Al", "N", "Al", "N", "Al", "N", "Al", "N", "Al", "N", "Al", "N", "Al", "N", "Al", "N", "Al", "N", "Al", "N", "Al", "N", "Al", "N", "Al", "N", "Al", "Al", "N", "N", "Al", "Al", "N", "N", "Al", "N", "Al", "N", "N", "N", "Al", "Al", "N", "O", "O", "Al", "Al", "O", "Al", "O", "Ru", "O", "O", "O", "O", "Ru", "Ru", "O", "O", "O", "O", "Ru", "Ru", "O", "O", "O", "O", "Ru", "Ru", "O", "O", "O", "O", "Ru", "Ru", "O", "O", "O", "O", "Ru", "Ru", "O", "O", "O", "O", "Ru", "Ru", "O", "O", "O", "O", "Ru", "Ru", "O", "O", "O", "O", "Ru", "Ru", "O", "O", "O", "O", "Ru", "Ru"], "cartesian_positions_angstrom": [[4.681, 9.845, -15.292], [1.527, 9.845, -15.291], [6.21, 4.308, -15.311], [3.104, 4.384, -15.37], [6.21, 7.13, -15.173], [6.21, 1.193, -14.921], [3.105, 7.634, -15.009], [3.104, 1.078, -14.831], [1.561, 2.335, -14.434], [4.648, 2.336, -14.434], [1.584, 4.235, -14.175], [4.625, 4.236, -14.176], [6.212, 8.658, -14.028], [3.106, 7.833, -13.121], [3.105, 9.867, -13.026], [6.211, 0.37, -12.936], [3.106, 5.328, -13.029], [6.211, 4.684, -12.958], [1.27, 7.731, -12.96], [4.941, 7.731, -12.959], [3.106, 0.155, -11.265], [3.106, 4.894, -11.282], [6.212, 10.013, -11.213], [6.212, 4.888, -11.22], [3.106, 3.085, -11.1], [3.106, 8.174, -10.958], [0.0, 3.12, -10.834], [0.0, 8.257, -10.771], [1.545, 5.612, -10.396], [4.656, 0.622, -10.34], [4.667, 5.612, -10.396], [1.556, 0.622, -10.34], [4.612, 2.508, -10.278], [1.6, 2.509, -10.278], [4.682, 7.484, -10.29], [1.53, 7.484, -10.29], [1.557, 4.989, -8.55], [4.656, 9.959, -8.53], [1.556, 9.96, -8.53], [4.655, 4.989, -8.55], [4.656, 3.097, -8.478], [1.556, 3.097, -8.478], [4.643, 8.058, -8.498], [1.568, 8.058, -8.498], [6.212, 0.6, -7.635], [0.0, 5.582, -7.647], [3.106, 5.578, -7.641], [3.106, 0.606, -7.629], [-0.0, 2.509, -7.614], [3.106, 2.511, -7.606], [6.212, 7.48, -7.619], [3.106, 7.472, -7.604], [3.106, 0.015, -5.833], [3.106, 8.063, -5.818], [3.106, 4.986, -5.838], [3.106, 3.09, -5.813], [6.212, 0.016, -5.835], [6.212, 8.064, -5.826], [6.212, 4.987, -5.842], [6.212, 3.09, -5.818], [1.553, 7.475, -4.931], [1.553, 5.576, -4.931], [1.553, 2.501, -4.931], [1.553, 0.602, -4.931], [4.659, 7.475, -4.931], [4.659, 5.576, -4.931], [4.659, 2.501, -4.931], [4.659, 0.602, -4.931], [4.659, 0.014, -3.138], [4.659, 8.062, -3.138], [4.659, 4.988, -3.138], [4.659, 3.089, -3.138], [1.553, 0.014, -3.138], [1.553, 8.062, -3.138], [1.553, 4.988, -3.138], [1.553, 3.089, -3.138], [3.106, 7.475, -2.242], [3.106, 5.576, -2.242], [3.106, 2.501, -2.242], [3.106, 0.602, -2.242], [6.212, 7.475, -2.242], [6.212, 5.576, -2.242], [6.212, 2.501, -2.242], [6.212, 0.602, -2.242], [6.212, 0.014, -0.448], [6.212, 8.062, -0.448], [6.212, 4.988, -0.448], [6.212, 3.089, -0.448], [3.106, 0.014, -0.448], [3.106, 8.062, -0.448], [3.106, 4.988, -0.448], [3.106, 3.089, -0.448], [4.659, 7.475, 0.448], [4.659, 5.576, 0.448], [4.659, 2.501, 0.448], [4.659, 0.602, 0.448], [1.553, 7.475, 0.448], [1.553, 5.576, 0.448], [1.553, 2.501, 0.448], [1.553, 0.602, 0.448], [1.553, 0.014, 2.242], [1.553, 8.062, 2.242], [1.553, 4.988, 2.242], [1.553, 3.089, 2.242], [4.659, 0.014, 2.242], [4.659, 8.062, 2.242], [4.659, 4.988, 2.242], [4.659, 3.089, 2.242], [6.212, 7.475, 3.138], [6.212, 5.576, 3.138], [6.212, 2.501, 3.138], [6.212, 0.602, 3.138], [3.106, 7.475, 3.138], [3.106, 5.576, 3.138], [3.106, 2.501, 3.138], [3.106, 0.602, 3.138], [3.106, 0.014, 4.931], [3.106, 8.062, 4.931], [3.106, 4.988, 4.931], [3.106, 3.089, 4.931], [6.212, 0.014, 4.931], [6.212, 8.062, 4.931], [6.212, 4.988, 4.931], [6.212, 3.089, 4.931], [1.568, 7.505, 5.887], [1.57, 5.605, 5.799], [1.548, 2.47, 5.786], [1.54, 0.577, 5.858], [4.676, 7.513, 5.888], [4.654, 5.609, 5.787], [4.646, 2.464, 5.786], [4.649, 0.577, 5.85], [1.484, 4.99, 7.54], [4.801, 4.978, 7.502], [1.512, 3.134, 7.531], [4.575, 3.116, 7.536], [4.626, 9.965, 7.689], [1.482, 9.946, 7.697], [4.773, 8.065, 7.759], [1.649, 8.044, 7.77], [6.149, 2.63, 8.386], [3.124, 5.592, 8.446], [3.011, 2.525, 8.401], [3.03, 0.641, 8.522], [6.134, 0.742, 8.517], [0.029, 5.507, 8.418], [3.255, 7.579, 8.749], [0.153, 7.31, 8.754], [3.676, 4.874, 9.336], [2.476, 2.694, 10.156], [5.872, 2.862, 10.192], [2.691, 0.913, 10.38], [5.835, 0.984, 10.364], [3.748, 7.451, 10.455], [0.744, 4.06, 11.159], [0.658, 7.433, 10.49], [3.944, 4.055, 10.842], [1.129, 0.469, 11.019], [4.267, 0.583, 11.013], [2.217, 5.068, 11.239], [5.507, 5.129, 11.348], [2.302, 6.984, 11.839], [5.415, 7.009, 11.859], [2.418, 8.739, 12.544], [5.526, 8.762, 12.546], [3.888, 3.304, 12.597], [0.826, 3.257, 12.698], [4.001, -0.059, 12.988], [0.896, -0.071, 12.999], [3.87, 6.564, 13.009], [0.77, 6.589, 13.022], [2.432, 1.122, 13.307], [5.539, 1.121, 13.316], [5.48, 2.968, 13.904], [2.379, 2.97, 13.896], [5.458, 4.791, 14.5], [2.342, 4.792, 14.503], [3.917, 9.323, 14.77], [0.813, 9.328, 14.783], [3.893, 5.95, 14.9], [0.787, 5.954, 14.901], [3.926, 2.607, 15.054], [0.82, 2.599, 15.061], [5.449, 7.117, 15.28], [2.344, 7.116, 15.282], [5.468, 8.944, 15.91], [2.359, 8.943, 15.91], [5.465, 0.838, 16.529], [2.368, 0.839, 16.526], [3.911, 5.351, 16.791], [0.805, 5.351, 16.79], [3.917, 2.012, 16.893], [0.81, 2.021, 16.887], [3.915, 8.551, 17.031], [0.808, 8.558, 17.064], [5.472, 3.172, 17.314], [2.361, 3.172, 17.312], [5.46, 4.965, 18.011], [2.365, 4.966, 18.01], [5.469, 6.819, 18.52], [2.36, 6.819, 18.52], [3.914, 1.498, 18.761], [0.81, 1.465, 18.74], [3.915, 7.998, 18.831], [0.809, 7.978, 18.887], [3.913, 4.64, 19.258], [0.807, 4.655, 19.225], [5.447, 9.159, 19.204], [2.383, 9.159, 19.203], [5.482, 1.02, 19.884], [2.347, 1.021, 19.884]]}}], "notes_on_the_results": {"notes": ["a negative interface energy may mean that the two crystals gain by reacting, or may come from where a free chemical potential was put in its range. The barrier is that of the arrangements found, and another search could give a different one", "the search could add or remove atoms at the chemical potentials given, as if from a reservoir, and the interface energy includes what that gained; had the two crystals been their only source, with pure elements left over, the same cells would give 0.34 J/m², or less if those elements reacted in turn"]}, "run_times": ["structure search with the learned potential PET-MAD, 3 runs (211 to 221 atoms): 1,039 to 1,289 s each on 16 vCPUs (AMD EPYC).", "r²SCAN relaxation in our DFT code (211 atoms): 206 s on 16 vCPUs (AMD EPYC).", "r²SCAN single point in our DFT code (211 atoms): 1,064 s on 16 vCPUs (AMD EPYC)."]}